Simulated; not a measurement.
{"material": "amorphous SiO₂/largely crystalline HfO₂ with an oxide layer of Gd", "family": "dipole layers between amorphous silica and largely crystalline hafnia", "design": {"dopant": "Gd", "codopant": null, "share": 50}, "added_cations_1e14_per_cm2": {"Gd": 7.26}, "method": "Learned potentials made this structure. NEP89 quenched the two films, and PET-MAD relaxed them, and then, with every mass set to 25 u, melted the middle of the stack at 5000 K, held it at 3200 K for 4.5 ps, cooled it to 1400 K in 9 ps and then to 100 K, and relaxed it. r²SCAN in VASP at 420 eV (PAW, Γ point, dipole correction) then relaxed it for up to 12 steps, towards 0.12 eV/Å. Atoms tagged 0 stayed where the potentials put them, and those tagged 2 moved as one body. A threshold shift is the vacuum step of a blank, which is the same stack with a layer of HfO₂, less this stack's. The learned potential is poor for open 4f shells, so it melted Y in place of Gd, and only the DFT relaxation tells the two apart. There Gd is trivalent, with its 4f electrons held in the core, so their levels are left out of the gap. Our DFT code has no PAW file of Eu, Gd or Yb with 4f in the core, so VASP calculated these cells. The undoped ones are our DFT code's.", "check_against_measurements": "This method missed its check: for six elements, differences between mean shifts were 0.32 V off, where 0.25 was allowed and predicting no change gives 0.44. That supports a large change's direction, and not its size. The other quantities are unchecked. Measured with Gd alone, in other stacks: about −0.35 V from a cap of unknown dose, though +0.11 V without the gate's silicon overlayer (Caraveo-Frescas et al., Applied Physics Letters, 2012).", "limits": "There is no silicon channel, gate metal or fixed charge, and the layer was put at the interface by hand. The potentials have no explicit long-range electrostatics. PET-MAD's energies favour large dipoles more than r²SCAN's do, so it probably exaggerates differences between layers. The slab's free faces can set its gap. The melt's height is fixed by an assumed volume for each oxide, which the added thickness mostly repeats.", "note": "This is one small glass. Its step scatters from glass to glass by 0.6 to 1.2 V, depending on the layer, so only the mean of many is a prediction. A state's shares are of its weight inside VASP's PAW spheres, and another division would give other shares.", "zero_of_the_shifts": "The blank only adds HfO₂ to HfO₂, which should shift nothing, yet its vacuum step lies 0.26 ± 0.05 V from that of the stack with no layer, for an unknown cause. So the zero of these shifts is unsure by about that much, and those from the blank were mostly more negative than the measured ones.", "threshold_shift_of_all_cells_V": {"mean": -0.396, "standard_error": 0.07, "cells": 127, "mean_from_the_stack_with_no_layer": -0.132}, "r2SCAN": {"vacuum_step_hafnia_less_silica_eV": -0.398, "slab_gap_eV": 3.464, "highest_filled_state_shares": {"Si": 0.0, "O": 0.94, "Hf": 0.06, "Gd": 0.0}, "lowest_empty_state_shares": {"Si": 0.42, "O": 0.55, "Hf": 0.0, "Gd": 0.02}, "threshold_shift_V": -0.563, "largest_force_left_eV_per_angstrom": 0.088, "dopants": {"Gd": {"effective_coordination_number": 5.21, "oxygen_bond_angstrom": 2.277, "share_of_its_oxygens_on_Si": 0.64, "share_of_its_oxygens_on_Hf": 0.53}}, "Si_O_Si_bridges": 35, "oxygens_on_one_Si": 25, "O_O_bonds": 0}, "structure_from_the_learned_potentials": {"cell_angstrom": [10.5, 10.5, 29.0], "elements": "Si O Si O O Si Si O Si O O O O Si O Si O O O O Si O Si O O Si Si Si O O O O Si O O Si O O O Si O O O Si O Si O O O O O O O Si Si O O O O O O O Si Si Si O Si O O Si O O Hf Hf Hf Hf Hf O O O Hf Hf O Hf Hf O O O O O O Hf O O O O O O Hf Hf O Hf O O O O O O Hf O O O Hf O Hf O Hf Hf O O O O O Hf O Hf O O O O O Hf Hf O Hf Hf O O O O O O O O Gd O O Gd O O Gd Gd Gd Gd O O O O O O Gd Gd O O", "tags": "11110010100100000000010111100001010100101010001010110011000111111111001122212222211122112112121211111212111212122212112122121212122112212111212211111111111111111111", "positions_angstrom": [[7.392, 4.839, 8.903], [2.897, 5.803, 13.109], [10.436, 3.962, 9.336], [5.919, 9.903, 15.09], [0.617, 8.298, 5.559], [5.634, 7.336, 8.239], [6.334, 5.402, 16.489], [6.863, 6.361, 8.689], [1.255, 6.127, 13.146], [8.092, 10.269, 7.635], [0.619, 5.64, 5.694], [5.196, 8.037, 9.619], [3.835, 1.949, 5.068], [0.667, 4.243, 6.525], [4.625, 6.351, 7.413], [8.202, 0.136, 6.041], [4.425, 3.103, 7.31], [7.179, 9.641, 5.229], [0.771, 4.534, 8.123], [8.822, 2.155, 8.269], [4.677, 1.736, 8.148], [7.166, 7.278, 11.4], [8.435, 2.931, 6.902], [1.665, 8.698, 9.94], [8.652, 3.71, 12.137], [3.919, 5.035, 12.043], [2.646, 2.771, 10.491], [1.352, 7.004, 6.155], [7.817, 1.752, 5.918], [5.42, 7.312, 5.067], [9.778, 3.491, 6.202], [9.743, 8.14, 9.152], [3.579, 0.453, 5.712], [9.188, 5.156, 14.235], [2.006, 3.444, 6.092], [5.589, 7.698, 11.179], [9.753, 10.49, 5.56], [1.272, 7.04, 7.788], [5.235, 8.96, 12.068], [5.799, 8.831, 5.633], [2.512, 1.806, 11.72], [2.869, 7.014, 5.606], [2.354, 9.673, 12.409], [7.788, 0.97, 8.684], [6.238, 1.427, 8.472], [0.658, 9.84, 6.056], [6.588, 4.202, 10.096], [2.009, 0.063, 5.502], [0.904, 3.0, 10.139], [0.725, 9.852, 7.666], [8.015, 0.387, 10.139], [0.98, 7.344, 12.12], [3.978, 0.544, 7.29], [3.627, 3.347, 5.914], [2.345, 0.173, 15.278], [10.399, 9.703, 11.742], [5.976, 8.555, 7.226], [4.214, 4.76, 5.315], [7.401, 4.099, 7.425], [0.565, 4.804, 12.522], [6.374, 9.196, 17.991], [3.67, 2.06, 9.436], [9.768, 4.039, 13.219], [0.722, 8.428, 8.622], [6.599, 0.896, 15.41], [4.973, 4.112, 12.784], [1.297, 8.843, 11.537], [9.048, 4.7, 9.439], [4.566, 9.791, 5.151], [4.319, 6.324, 5.811], [8.166, 1.086, 15.543], [4.813, 6.285, 11.484], [6.836, 4.316, 22.401], [9.423, 2.563, 23.5], [4.173, 9.565, 23.492], [7.772, 4.356, 18.527], [9.425, 9.562, 23.497], [8.276, 0.816, 23.925], [5.427, 6.064, 21.916], [2.705, 6.065, 22.112], [1.589, 4.316, 22.404], [10.409, 6.06, 19.781], [5.989, 1.112, 16.973], [7.652, 0.733, 18.456], [9.422, 6.061, 23.499], [5.467, 4.318, 23.876], [6.628, 7.719, 20.203], [9.199, 4.239, 20.02], [0.217, 7.818, 23.866], [0.318, 4.189, 16.74], [1.634, 9.519, 18.299], [1.59, 7.816, 22.396], [1.126, 6.39, 18.008], [8.275, 4.316, 23.928], [1.421, 0.977, 20.309], [0.216, 4.311, 23.873], [6.496, 4.55, 20.082], [6.573, 0.582, 20.121], [9.797, 5.853, 16.034], [10.292, 2.536, 19.817], [6.439, 6.328, 17.924], [6.838, 7.811, 22.397], [1.251, 4.281, 19.922], [2.702, 2.568, 22.116], [7.883, 4.913, 16.34], [3.089, 4.653, 16.154], [1.047, 6.466, 14.721], [0.178, 2.558, 21.918], [2.092, 4.425, 17.934], [7.957, 6.062, 22.106], [4.069, 7.88, 20.022], [5.424, 2.574, 21.916], [6.84, 0.816, 22.398], [2.702, 9.566, 22.104], [2.55, 7.723, 18.694], [5.466, 0.817, 23.864], [2.437, 0.959, 18.585], [5.452, 9.387, 19.889], [8.276, 7.808, 23.925], [9.069, 5.884, 18.202], [7.952, 2.567, 22.111], [3.026, 7.819, 23.923], [9.142, 0.956, 19.973], [4.173, 2.567, 23.502], [1.307, 7.655, 20.307], [1.587, 0.815, 22.398], [3.253, 2.77, 18.136], [3.026, 0.814, 23.923], [9.273, 7.762, 19.744], [0.175, 9.567, 21.912], [5.467, 7.816, 23.869], [8.077, 7.852, 18.092], [4.732, 9.674, 16.758], [3.026, 4.319, 23.933], [4.174, 6.066, 23.502], [5.254, 6.131, 19.766], [5.425, 9.561, 21.909], [2.81, 1.301, 14.201], [0.678, 1.894, 18.037], [3.538, 5.682, 18.824], [0.182, 6.061, 21.919], [3.84, 7.902, 17.065], [0.216, 0.811, 23.872], [7.949, 9.563, 22.115], [0.92, 0.999, 12.9], [5.538, 6.066, 15.292], [8.877, 9.759, 18.053], [4.373, 0.012, 13.208], [3.188, 0.691, 16.589], [8.885, 7.59, 16.331], [6.891, 4.902, 12.093], [3.414, 6.59, 15.307], [8.603, 8.935, 10.693], [10.009, 2.109, 16.116], [3.089, 4.304, 10.84], [5.653, 1.807, 14.459], [10.345, 2.686, 13.934], [0.752, 0.29, 15.242], [4.135, 10.305, 18.719], [5.802, 4.018, 17.177], [4.345, 2.815, 16.11], [10.408, 9.626, 19.71], [8.499, 2.547, 18.022], [3.278, 9.343, 14.976]]}, "structure_after_r2SCAN": {"cell_angstrom": [10.5, 10.5, 29.0], "elements": "Si O Si O O Si Si O Si O O O O Si O Si O O O O Si O Si O O Si Si Si O O O O Si O O Si O O O Si O O O Si O Si O O O O O O O Si Si O O O O O O O Si Si Si O Si O O Si O O Hf Hf Hf Hf Hf O O O Hf Hf O Hf Hf O O O O O O Hf O O O O O O Hf Hf O Hf O O O O O O Hf O O O Hf O Hf O Hf Hf O O O O O Hf O Hf O O O O O Hf Hf O Hf Hf O O O O O O O O Gd O O Gd O O Gd Gd Gd Gd O O O O O O Gd Gd O O", "tags": "11110010100100000000010111100001010100101010001010110011000111111111001122212222211122112112121211111212111212122212112122121212122112212111212211111111111111111111", "positions_angstrom": [[7.385, 4.835, 8.911], [2.696, 5.562, 13.11], [10.437, 3.945, 9.342], [5.633, 9.528, 15.134], [0.617, 8.298, 5.559], [5.634, 7.336, 8.239], [6.048, 4.961, 16.477], [6.863, 6.361, 8.689], [1.061, 5.909, 13.106], [8.092, 10.269, 7.635], [0.619, 5.64, 5.694], [5.182, 7.982, 9.632], [3.835, 1.949, 5.068], [0.667, 4.243, 6.525], [4.625, 6.351, 7.413], [8.202, 0.136, 6.041], [4.425, 3.103, 7.31], [7.179, 9.641, 5.229], [0.771, 4.534, 8.123], [8.822, 2.155, 8.269], [4.677, 1.736, 8.148], [7.083, 7.051, 11.404], [8.435, 2.931, 6.902], [1.604, 8.579, 9.942], [8.541, 3.373, 12.025], [3.816, 4.967, 12.03], [2.616, 2.697, 10.484], [1.352, 7.004, 6.155], [7.817, 1.752, 5.918], [5.42, 7.312, 5.067], [9.778, 3.491, 6.202], [9.679, 8.14, 9.103], [3.579, 0.453, 5.712], [8.852, 4.879, 14.121], [2.006, 3.444, 6.092], [5.544, 7.587, 11.191], [9.753, 10.49, 5.56], [1.272, 7.04, 7.788], [5.381, 8.932, 12.016], [5.799, 8.831, 5.633], [2.491, 1.74, 11.73], [2.869, 7.014, 5.606], [2.272, 9.514, 12.365], [7.788, 0.97, 8.684], [6.238, 1.427, 8.472], [0.658, 9.84, 6.056], [6.557, 4.194, 10.084], [2.009, 0.063, 5.502], [0.899, 2.914, 10.074], [0.725, 9.852, 7.666], [8.007, 0.37, 10.135], [0.88, 7.172, 12.108], [3.978, 0.544, 7.29], [3.627, 3.347, 5.914], [2.102, -0.186, 15.227], [10.31, 9.538, 11.717], [5.976, 8.555, 7.226], [4.214, 4.76, 5.315], [7.401, 4.099, 7.425], [0.329, 4.626, 12.447], [6.017, 8.728, 18.007], [3.659, 2.015, 9.429], [9.58, 3.783, 13.157], [0.676, 8.407, 8.607], [6.335, 0.502, 15.46], [4.898, 4.047, 12.73], [1.203, 8.671, 11.526], [9.047, 4.693, 9.437], [4.566, 9.791, 5.151], [4.319, 6.324, 5.811], [7.904, 0.655, 15.537], [4.582, 6.323, 11.548], [6.463, 3.85, 22.395], [9.05, 2.096, 23.493], [3.8, 9.099, 23.486], [7.454, 3.913, 18.526], [9.052, 9.096, 23.491], [7.903, 0.35, 23.919], [5.054, 5.597, 21.91], [2.332, 5.598, 22.106], [1.216, 3.849, 22.397], [10.063, 5.606, 19.778], [5.708, 0.696, 17.013], [7.334, 0.311, 18.508], [9.049, 5.595, 23.493], [5.094, 3.852, 23.87], [6.28, 7.259, 20.203], [8.867, 3.797, 20.014], [-0.156, 7.351, 23.859], [-0.001, 3.806, 16.724], [1.351, 9.079, 18.324], [1.216, 7.35, 22.39], [0.806, 5.957, 18.015], [7.902, 3.849, 23.921], [1.084, 0.547, 20.309], [-0.157, 3.845, 23.867], [6.171, 4.118, 20.07], [6.245, 0.11, 20.148], [9.465, 5.45, 16.011], [9.964, 2.098, 19.822], [6.144, 5.874, 17.922], [6.465, 7.344, 22.391], [0.901, 3.838, 19.904], [2.329, 2.101, 22.109], [7.6, 4.474, 16.291], [2.757, 4.246, 16.179], [0.757, 6.134, 14.687], [-0.195, 2.091, 21.911], [1.762, 4.01, 17.943], [7.584, 5.595, 22.099], [3.74, 7.436, 20.011], [5.05, 2.107, 21.91], [6.466, 0.349, 22.391], [2.329, 9.1, 22.098], [2.219, 7.274, 18.716], [5.092, 0.351, 23.858], [2.113, 0.527, 18.602], [5.112, 8.938, 19.89], [7.903, 7.342, 23.919], [8.752, 5.435, 18.183], [7.579, 2.101, 22.105], [2.653, 7.353, 23.916], [8.799, 0.535, 19.979], [3.8, 2.101, 23.496], [0.961, 7.185, 20.306], [1.214, 0.349, 22.392], [2.889, 2.346, 18.139], [2.653, 0.348, 23.917], [8.923, 7.291, 19.732], [-0.198, 9.1, 21.906], [5.094, 7.35, 23.862], [7.734, 7.404, 18.104], [4.416, 9.283, 16.784], [2.652, 3.852, 23.926], [3.801, 5.6, 23.495], [4.929, 5.688, 19.78], [5.052, 9.095, 21.903], [2.627, 1.044, 14.274], [0.34, 1.432, 18.044], [3.217, 5.25, 18.815], [-0.191, 5.594, 21.912], [3.497, 7.54, 17.099], [-0.157, 0.344, 23.865], [7.576, 9.096, 22.109], [0.82, 0.877, 12.822], [5.25, 5.668, 15.31], [8.5, 9.315, 18.062], [4.272, -0.194, 13.212], [2.852, 0.258, 16.62], [8.57, 7.159, 16.35], [6.881, 4.772, 12.159], [3.111, 6.209, 15.363], [8.465, 8.848, 10.679], [9.735, 1.707, 16.087], [3.02, 4.246, 10.803], [5.443, 1.456, 14.495], [10.189, 2.49, 13.938], [0.515, -0.04, 15.101], [3.838, 9.932, 18.742], [5.521, 3.583, 17.174], [4.006, 2.394, 16.118], [10.076, 9.179, 19.695], [8.175, 2.113, 18.029], [3.039, 8.998, 14.932]]}, "run_times": ["melt and quench of 2 cells with the learned potential PET-MAD, 64 runs (164 atoms): 2,354 to 4,982 s each on 4 vCPUs (AMD EPYC, Intel Xeon).", "r²SCAN relaxation in VASP, 128 runs (164 atoms): 1,077 to 14,718 s each on 16 vCPUs (AMD EPYC, Intel Xeon).", "HSE06 single point in VASP, 4 runs (164 atoms): 1,086 to 1,858 s each on 16 vCPUs (AMD EPYC)."]}